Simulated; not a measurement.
{"formula": "Sr8Ag2Zn", "space_group": "C2/m", "property": "Bader charges", "method": {"name": "r²SCAN, with Bader's analysis of the density", "program": "our DFT code", "known_error": "In our tests on over 100 crystals, our DFT code's and VASP's mean charges of an element differed by 0.01 e in the median, and by about 0.3 e at most, in perchlorates, where our DFT code's match a calculation with all the electrons."}, "notes": ["Sites are numbered by element in the order of the structure's list, and are given only where an element's atoms differ by 0.05 e or more.", "A Bader charge is not an oxidation state: in a salt it's usually smaller, and in an alloy it also counts how the atoms share the space.", "Our own script averages the atoms' charges, and gives any maximum of the density on a bond between two like atoms of a non-metal or metalloid to those atoms.", "The remaining notes are on the crystal's structure and ground state.", "r²SCAN can give a metal moments that are too large, or that the real one lacks, and can choose the wrong order."], "caution": "Some of these results are doubtful; see the notes after them.", "structure": {"cell": {"a": 20.907, "b": 5.587, "c": 7.874, "beta": 104.91}, "sites": [["Sr", "4i", 0.0904, 0, 0.4375], ["Sr", "4i", 0.1668, 0, 0.9726], ["Sr", "4i", 0.2896, 0, 0.6706], ["Sr", "4i", 0.4622, 0, 0.1982], ["Ag", "4i", 0.3111, 0, 0.2763], ["Zn", "2a", 0, 0, 0]], "relaxed_in": "r²SCAN", "starting_structure": "a calculated one from the Alexandria database"}, "values": {"mean_charges_e": null}, "ground_state": {"method": "r²SCAN", "program": "our DFT code", "energy_above_hull_meV_per_atom": 64, "magnetic_order": "antiferromagnetic"}, "notes_on_the_results": {"notes": ["A run for this analysis departs from the ground state's: a moment differs by 0.22 μB. So one of the two isn't converged, or they are in different states. For that reason its figures, which follow, don't count as the crystal's values.", "Bader charges, in e, as each element's mean: Sr +0.95, Ag −2.46 and Zn −2.66.", "Where an element's atoms differ, their charges by site are: Sr1 +0.79, Sr2 +1.08, Sr3 +0.94 and Sr4 +0.97.", "The atoms' regions have mean volumes, in Å³, of: Sr 31.3, Ag 62.5 and Zn 69.2."]}, "run_times": {"this_property": ["Our DFT code, r²SCAN single point with Bader charges, 2 runs (22 atoms, 100 k-points, spin-polarised): 9.5 to 11 min each on 16 vCPUs (AMD EPYC)."]}}